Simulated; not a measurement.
{"formula": "ZrS2", "space_group": "P-3m1", "property": "point defect", "of": {"defect": "S vacancy"}, "method": {"name": "DD-RSH-CAM supercell at one k-point, with the atoms relaxed from where r²SCAN+rVV10 left them after a search in PBEsol, and corrected for its size, with r²SCAN+rVV10's changes of energy in a larger supercell of 108 atoms", "program": "VASP 6.6.1, with our DFT code for the band gap and the permittivities, and pydefect 0.10.1 for the correction", "known_error": "Seven anion vacancies' levels were 0.2 eV from measured ones on average; those tests had no larger supercell and no relaxation in the hybrid."}, "notes": ["Charges from +2 to 0 were calculated, in a supercell of 54 atoms whose images lie 11.0 Å apart. There, at one mean-value k-point, away from Γ, VASP relaxed five defect structures with PBEsol, and then, with r²SCAN+rVV10, the best at each charge that the defect held. A relaxation stops, often at its first step in the second functional, once it is predicted to gain under 4 meV more in the first or 8 meV in the second, and that gain is counted. One that runs out of steps may have up to 50 meV left. The size correction (after Kumagai and Oba) uses a static permittivity of 6 to 43 by axis.", "The remaining notes are on the crystal's structure and ground state.", "The gap in r²SCAN+rVV10 is typically 20 to 30% too narrow, by our tests."], "caution": "Some of these results are doubtful; see the notes after them.", "structure": {"cell": {"a": 3.674, "c": 5.862}, "sites": [["Zr", "1a", 0, 0, 0], ["S", "2d", "1/3", "2/3", 0.2461]], "relaxed_in": "r²SCAN+rVV10", "starting_structure": "a calculated one from the Materials Project"}, "values": {"stable_charges": null, "transition_levels": null}, "ground_state": {"method": "r²SCAN+rVV10", "program": "our DFT code", "energy_above_hull_meV_per_atom": 0, "magnetic_order": "none"}, "notes_on_the_results": {"notes": ["VASP then relaxed the perfect cell and two of the defect's structures in DD-RSH-CAM, on the same lattice but without dispersion forces. The perfect cell's atoms moved by up to 0.02 Å, which gained 0.08 eV, and the defect's structures were given the same moves beforehand. The valence-band top is the perfect cell's highest level, moved by r²SCAN's step from its k-point to the true top. The gap of 1.90 eV is DD-RSH-CAM's by our DFT code on r²SCAN's structure, plus the 0.05 eV by which relaxing widened it at the cell's k-point. DD-RSH-CAM's share of exact exchange falls from 100% at short range to 12% at long range, which is the inverse of the crystal's electronic permittivity, and is half way between at 0.4 Å. Where a band edge is made of d levels whose shell isn't full, DD-RSH-CAM's gap can be far too wide: by 1 to 3 eV in the monoxides from MnO to NiO (Liu et al., 2020, J. Phys.: Condens. Matter 32, 015502). In our tests it is 0.7 eV too wide in TiO₂, whose shell is empty, and in LiCoO₂, whose cobalt has no moment, it is 6.5 eV where HSE06 gives 4.2.", "With r²SCAN+rVV10, VASP also relaxed the states that are stable or nearly so in a larger supercell, of 108 atoms whose images lie 14.0 Å apart, and corrected them likewise. That changed their energies by −0.38 eV at +2. DD-RSH-CAM wasn't run in that cell, and its energies at those charges are given the same changes.", "Its levels in DD-RSH-CAM aren't settled, since at a charge of +1 a carrier has a wide orbital, which in so small a cell gains up to 0.2 eV too much by exchange with itself.", "Counting from the valence-band top, the study from r²SCAN+rVV10's energies, in HSE06's gap of 1.7 eV, has (+2/+1) not settled; (+1/0) not settled. Not all of that study's levels are settled.", "These further numbers aren't settled. By DD-RSH-CAM's own states, at +2 and +1, (+2/+1) lies 0.20 eV below the conduction-band bottom. The energy of an electron in a wide orbital depends on the cell. At its one k-point, the perfect crystal's lowest empty level lies 0.25 eV above the conduction-band bottom, and the electron gains up to 0.21 eV by exchange with itself."]}, "run_times": {"this_property": ["Our DFT code, r²SCAN DFPT permittivity and Born charges with their ground state (3 atoms, 288 k-points, 288-point k-mesh for the density and further k-points of its own for the field's response): 11 s on 4 vCPUs (AMD EPYC).", "Our DFT code, RPA@r²SCAN dielectric matrix at one q-point with its ground state (3 atoms, 9 k-points, 615 empty bands, 150 eV screening cutoff): 2 s on 4 vCPUs (AMD EPYC).", "Our DFT code, DD-RSH-CAM single point (3 atoms, 288 k-points): 11 s on 16 vCPUs (AMD EPYC).", "Our DFT code, DD-RSH-CAM's screened stand-in single point with band energies (3 atoms, 288 k-points, bands at 3 k-points): 20 s on 16 vCPUs (AMD EPYC).", "Our DFT code, r²SCAN single point, 2 runs (3 atoms): 5 s (144 k-points) and 6 s (700 k-points) on 4 vCPUs (AMD EPYC).", "Our DFT code, r²SCAN single point with band energies, 3 runs (3 atoms): from 3 s (144 k-points, bands at 41 k-points) to 6 s (144 k-points, bands at 127 k-points) on 4 vCPUs (AMD EPYC), summing to 13 s.", "Our DFT code, HSE06 single point with band energies (3 atoms, 288 k-points, bands at 3 k-points): 21 s on 16 vCPUs (AMD EPYC).", "Our DFT code, r²SCAN DFPT Γ-point phonons, permittivity and Born charges with their ground state (3 atoms, 288 k-points, 288-point k-mesh for the density and further k-points of its own for the field's response): 17 s on 4 vCPUs (AMD EPYC).", "pydefect, finite-size charge corrections, 11 runs: 2 to 3 s each on 4 vCPUs, summing to 25 s.", "Its runs, timed or not, include those on the perfect crystal, and the semilocal search for the defect's structures."]}}